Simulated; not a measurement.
{"what": "the F 1s, Al 2p, In 3d and O 1s XPS lines at a defect", "defect": "a vacancy of O", "passivant": "2 F", "place": "2.0 Å into the amorphous Al₂O₃ from interface 1, amorphous InGaZnO₄ under amorphous Al₂O₃", "stack": "amorphous Al₂O₃ on amorphous InGaZnO₄", "series": ["XPS lines: 2 F at the O vacancy of amorphous Al₂O₃ in a stack of amorphous Al₂O₃ on amorphous InGaZnO₄, by its depth at interface 1, amorphous InGaZnO₄ under amorphous Al₂O₃"], "model": "The clean cell has 270 atoms and is 11.0 × 11.0 Å in the plane. It repeats 14 Å of amorphous InGaZnO₄ and 11 Å of amorphous Al₂O₃, with no vacuum. The periodic stack has 14 Å of amorphous InGaZnO₄ and 11 Å of amorphous Al₂O₃, with two abrupt interfaces and no hydrogen. Both glasses were melted and quenched together, with walls to keep their cations from mixing, on the learned potential NEP89, and then annealed on the learned potential PET-MAD, while a restraint kept the layers from polarising along the normal. This one was chosen from 8 that r²SCAN relaxed, by their energies, gaps, built-in fields and odd coordinations. r²SCAN aged it by keeping whichever of 630 local disturbances lowered it, and relaxed its atoms and its period at a fixed area. The disorder of so small a cell leaves a built-in field of about 0.4 V/nm in the amorphous InGaZnO₄, in r²SCAN. It is one model of many possible local structures.", "method": "XPS binding energies by ΔSCF in VASP 6.6.1, with plane waves to 420 eV and PAW potentials, in the screened hybrid HSE06, the meta-GGA r²SCAN and the GGA PBEsol, each self-consistent. A binding energy is the total energy with one core electron taken from one atom, less the ground state's, with the atoms held. The valence electrons relax about the hole. The hole is spherical and has no spin, and the other core electrons are frozen, so there are no multiplets, spin–orbit splittings, satellites or widths. The structures were relaxed beforehand in our DFT code's HSE06. The runs have the one k-point (¼, ¼, ¼). The electron leaves the cell, and the hole's periodic images are removed by this study's own solution of Komsa and Pasquarello's model, with the layers' calculated optical permittivities. That leaves a lone hole at its nearest interface, with the thick layer on each side going on for ever, and with any layer of under 8.5 Å between them as it is. No layer has free carriers. The defect has the lowest form that a search found near its site, from starts that were built by rule or proposed by learned potentials. It's named as it was built, and its bonds show what it became. Only a few of the added and near atoms have a hole. Most near ones were picked for a bond to an added atom or for the largest change of their potential in our DFT code, so they aren't typical. Each charge has the spin that a search for lower electronic states found in our DFT code, and keeps it with the hole. Of the charges that stayed at the defect, those given are up to three that HSE06 has lowest as the Fermi level crosses the upper half of the gap of amorphous InGaZnO₄, with the one at its top, and the neutral one of a bare O vacancy. None under −4 was tried, and those over +4 only for some impurities and added protons. The defect's own images are removed by that model too, with static permittivities, and its cell is lined up with the clean stack at the far atoms. The PAW files are Al_GW, F, Ga_d, In_d, O and Zn. VASP's warning from BRMIX comes once, as a charged cell's run starts from neutral atoms' densities, and is harmless there. Where mixing didn't settle, a run went on by direct minimisation, and any error from FEXCP is that first try's.", "known_errors": "Against measurements, this study's HSE06 values (r²SCAN's at metals) were off on average by 0.32 eV (28.4%) in 55 shifts of atoms at interfaces or defects (with the right sign in 50 of the 51 of 0.3 eV or more), 0.33 eV (12.1%) in 16 shifts between layers (with the right sign in 16 of the 16 of 0.3 eV or more) and 0.42 eV (42% of a typical shift of 1 eV) in 38 lines counted from another element's or from a metal's Fermi level. Our marks are 25% with nine right signs in ten for each of the first two groups, and 0.5 eV for the third. By those, the first misses. Without GeO₂'s values, whose miss led us to change Ge's PAW file, the first group was 0.29 eV (26.6%) off, and the first misses. 49 more measured values have no calculated one. A measured peak's assignment to a bonding is itself often inferred, and some were measured on another shell, as Ga's and Ge's 3d. Of the shifts in the first two groups, In's 2 were 0.20 eV (41%) off, too small; O's 12 were 0.50 eV (32.1%) off. As a test of the frozen core, HSE06's shifts between gas molecules were set against all-electron ΔSCF in PySCF: F 1s was, on average over 9 shifts, 0.05 eV (3%) off, mostly too large; Al 2p was, on average over 2 shifts, 0.15 eV (12%) off; In 3d was, in one shift, within 0.01 eV (1%); O 1s was, on average over 15 shifts, 0.02 eV (1%) off. In r²SCAN, a cell of twice the area moved six shifts in three clean stacks by up to 0.04 eV (4% of a shift of 1 eV), and a 4 × 4 mesh of k-points by up to 0.01. A shift between two layers includes this model's interface dipole. Its error can only be judged from the band offsets, which have the functional's own error too. In our DFT code's HSE06 its barrier for holes from amorphous InGaZnO₄ into amorphous Al₂O₃, as a mean over its interfaces, is 1.21 eV (127%) under one laboratory's measurement, and has the opposite sign, so which side's band edge is the higher is probably wrong here. Over this study's defects the size checks average 0.02, 0.03 and 0.07 eV at charges 0, ±1 and ±2 (about 9, 3 and 6% of the initial-state changes), though far-reaching forms have none. At ±3 and ±4, where few have one, the correction for the defect's images averages 0.4 eV (25%). No higher charge has one, so those are the least sure. ", "conventions": "A shift is positive where the binding energy is higher, and counts from a layer's mean line in the clean stack: Al 2p and O 1s from that of the amorphous Al₂O₃ and In 3d and O 1s from that of the amorphous InGaZnO₄. A mean line is that of the layer's regular inner atoms, with their mean initial state and the mean screening of up to three of them. A shift's initial-state part is that of the core's Kohn–Sham level in the ground state, and its final-state part is the rest, which comes from how the hole is screened. Where both layers have an element, each atom's shift counts from the layer in which it lies. No shift between the two layers is given, since this model's interface dipole is probably far from a real stack's. Each binding energy is calculated as a difference from the same line in a gas, and put on an absolute scale by the measured F 1s at 694.23 eV in HF (as given in Huang, J. Chem. Theory Comput., 20, 7990, 2024), Al 2p at 79.33 eV in Al(C₅H₇O₂)₃ (as given in Schaaf, Lawrence Berkeley Laboratory preprint LBL-4176, 1975, on an old scale that is probably about 0.2 eV low) and O 1s at 539.9 eV in H₂O (as given in Huang, J. Chem. Theory Comput., 20, 7990, 2024). A shift uses no measured value. The valence edge of amorphous InGaZnO₄ is its bulk's, at the layer's middle in the clean stack, in each functional's own bands, and a crystal's includes spin–orbit coupling. Its distance from this cell's last filled level is our DFT code's, with r²SCAN's for PBEsol. A measurement from the Fermi level is higher by that level's height over the edge. An IAO charge is an atom's charge in our DFT code's intrinsic atomic orbitals, in HSE06, without the hole. Atoms keep their numbers in the clean stack. A depth counts from the plane that divides two layers, which an interface's own atoms can lie on either side of. Interface 1 is amorphous InGaZnO₄ under amorphous Al₂O₃. Interface 2 is amorphous InGaZnO₄ over amorphous Al₂O₃. Added atoms follow the last. A change is an atom's binding energy with the defect, less its own in the clean stack. Places in Å count from the defect's centre, with z across the layers.", "mean_lines_of_the_clean_stack": [{"line": "In 3d", "layer": "amorphous InGaZnO₄", "inner_atoms": 13, "of_which_a_hole_counts_in_the_mean": 3, "shift_eV": "the zero", "In 3d binding energy from the valence edge of amorphous InGaZnO₄, less that of gaseous InCl₃ from the vacuum, eV": {"HSE06": -11.09, "r²SCAN": -10.32, "PBEsol": -10.08}, "standard_deviation_of_their_initial_state_shifts_in_PBEsol_eV": 0.17, "slope_of_the_layer's_initial_state_shifts_along_z_in_PBEsol_eV_per_nm": -0.08, "part of the line that is screening by the other layers, in the continuum model, eV": 0.02}, {"line": "O 1s", "layer": "amorphous InGaZnO₄", "inner_atoms": 45, "of_which_a_hole_counts_in_the_mean": 3, "shift_eV": "the zero", "O 1s binding energy from the valence edge of amorphous InGaZnO₄, eV": {"HSE06": 527.74, "r²SCAN": 528.57, "PBEsol": 528.93}, "standard_deviation_of_their_initial_state_shifts_in_PBEsol_eV": 0.34, "slope_of_the_layer's_initial_state_shifts_along_z_in_PBEsol_eV_per_nm": -0.08, "part of the line that is screening by the other layers, in the continuum model, eV": 0.02}, {"line": "Al 2p", "layer": "amorphous Al₂O₃", "inner_atoms": 25, "of_which_a_hole_counts_in_the_mean": 3, "shift_eV": "the zero", "Al 2p binding energy on a scale that puts the mean O 1s line of the amorphous Al₂O₃ at 531 eV, eV": {"HSE06": 74.56, "r²SCAN": 74.51, "PBEsol": 74.42}, "standard_deviation_of_their_initial_state_shifts_in_PBEsol_eV": 0.38, "slope_of_the_layer's_initial_state_shifts_along_z_in_PBEsol_eV_per_nm": 0.22, "part of the line that is screening by the other layers, in the continuum model, eV": -0.04}, {"line": "O 1s", "layer": "amorphous Al₂O₃", "inner_atoms": 40, "of_which_a_hole_counts_in_the_mean": 3, "shift_eV": "the zero", "standard_deviation_of_their_initial_state_shifts_in_PBEsol_eV": 0.42, "slope_of_the_layer's_initial_state_shifts_along_z_in_PBEsol_eV_per_nm": 0.22, "part of the line that is screening by the other layers, in the continuum model, eV": -0.05}], "the_same_atoms_in_the_clean_stack": [{"atom": "Al183", "place": "3.6 Å into the amorphous Al₂O₃ from interface 1", "bonds_angstrom": {"O205": 1.747, "O220": 1.761, "O122": 1.766, "O199": 1.772}, "iao_charge": 1.34, "Al 2p shift, eV": {"HSE06": -0.43, "r²SCAN": -0.45, "PBEsol": -0.39}, "parts_of_PBEsol's_shift_eV": {"initial_state": -0.44, "final_state": 0.05}}, {"atom": "In25", "place": "0.6 Å into the amorphous Al₂O₃ from interface 1", "bonds_angstrom": {"O106": 2.138, "O225": 2.147, "O117": 2.16, "O122": 2.191, "O229": 2.22}, "iao_charge": 1.31, "In 3d shift, eV": {"HSE06": 0.11, "r²SCAN": 0.14, "PBEsol": 0.14}, "parts_of_PBEsol's_shift_eV": {"initial_state": -0.05, "final_state": 0.19}}, {"atom": "O213", "place": "4.4 Å into the amorphous Al₂O₃ from interface 1", "bonds_angstrom": {"Al167": 1.773, "Al189": 1.868, "Al186": 1.917}, "bond_angles_degrees": [94, 111, 119], "iao_charge": -0.88, "O 1s shift, eV": {"HSE06": 0.22, "r²SCAN": 0.22, "PBEsol": 0.21}, "parts_of_PBEsol's_shift_eV": {"initial_state": 0.29, "final_state": -0.08}}], "with_the_defect": [{"charge": "0", "net_spin_moment_mu_B": 0, "Fermi levels at which our DFT code's HSE06 has it lowest of the charges that stayed at the defect, in eV over the valence edge of amorphous InGaZnO₄ where that layer comes nearest, in a gap of 2.62 eV": [0.0, 2.62], "place": "2.3 Å into the amorphous Al₂O₃ from interface 1", "new_bonds_angstrom": {"In39–O117": 2.43, "Al146–F272": 1.82, "Al178–F271": 1.75, "Al183–F271": 1.92, "Al183–F272": 1.88}, "broken_bonds_angstrom": {"In39–O72": 3.02}, "atoms_with_a_hole": [{"atom": "F272", "which": "added", "place": "2.9 Å into the amorphous Al₂O₃ from interface 1", "bonds_angstrom": {"Al146": 1.816, "Al183": 1.875}, "bond_angles_degrees": [166], "iao_charge": -0.5, "F 1s binding energy on a scale that puts the mean O 1s line of the amorphous Al₂O₃ at 531 eV, eV": {"HSE06": 685.97, "r²SCAN": 686.04, "PBEsol": 685.86}}, {"atom": "Al183", "which": "bonded to the added F", "place": "3.6 Å into the amorphous Al₂O₃ from interface 1", "bonds_angstrom": {"O205": 1.778, "O199": 1.782, "O220": 1.79, "F272": 1.875, "F271": 1.923}, "iao_charge": 1.38, "Al 2p shift, eV": {"HSE06": 0.61, "r²SCAN": 0.58, "PBEsol": 0.54}, "parts_of_PBEsol's_shift_eV": {"initial_state": 0.38, "final_state": 0.16}, "change_eV": {"HSE06": 1.04, "r²SCAN": 1.03, "PBEsol": 0.94}, "parts_of_PBEsol's_change_eV": {"initial_state": 0.82, "final_state": 0.12}}, {"atom": "In25", "which": "2.6 Å from the defect's centre", "place": "0.4 Å into the amorphous Al₂O₃ from interface 1", "bonds_angstrom": {"O106": 2.108, "O225": 2.132, "O229": 2.168, "O117": 2.207}, "iao_charge": 1.31, "In 3d shift, eV": {"HSE06": 0.65, "r²SCAN": 0.67, "PBEsol": 0.6}, "parts_of_PBEsol's_shift_eV": {"initial_state": 0.48, "final_state": 0.12}, "change_eV": {"HSE06": 0.55, "r²SCAN": 0.52, "PBEsol": 0.46}, "parts_of_PBEsol's_change_eV": {"initial_state": 0.53, "final_state": -0.07}}, {"atom": "O213", "which": "3.8 Å from the defect's centre", "place": "4.6 Å into the amorphous Al₂O₃ from interface 1", "bonds_angstrom": {"Al167": 1.757, "Al189": 1.812, "Al186": 1.861}, "bond_angles_degrees": [97, 113, 126], "iao_charge": -0.9, "O 1s shift, eV": {"HSE06": -0.11, "r²SCAN": -0.1, "PBEsol": -0.1}, "parts_of_PBEsol's_shift_eV": {"initial_state": -0.21, "final_state": 0.11}, "change_eV": {"HSE06": -0.32, "r²SCAN": -0.32, "PBEsol": -0.31}, "parts_of_PBEsol's_change_eV": {"initial_state": -0.5, "final_state": 0.19}}], "near_atoms_angstrom": {"F271": [-0.72, 0.49, -0.43], "F272": [0.89, -0.67, 0.67], "Al183": [0.01, 0.86, 1.31], "Al178": [-2.25, -0.22, -0.89], "O225": [1.39, -1.04, -1.91], "Al146": [1.64, -1.97, -0.35], "In25": [1.45, 1.09, -1.89], "O199": [-1.47, 0.33, 2.16], "O205": [0.09, 2.55, 0.78], "O115": [0.01, -2.87, -0.24], "O262": [-2.59, -1.38, 0.35], "O220": [1.31, 0.82, 2.54], "O229": [2.45, 1.7, -0.07], "O264": [-1.94, -0.98, -2.42], "O106": [-0.24, 2.05, -2.71], "O101": [-2.97, 1.33, -1.24], "Al167": [1.51, -0.79, 3.26], "O133": [3.39, -1.48, -0.06], "O213": [2.25, -2.05, 2.29], "Ga11": [-2.1, 1.91, -2.81], "Al186": [3.93, -1.57, 1.66]}, "PBEsol's initial-state changes of the near atoms' lines, with no hole, eV": {"Al183 2p": 0.82, "Al178 2p": 0.53, "O225 1s": 0.33, "Al146 2p": -0.07, "In25 3d": 0.53, "O199 1s": -0.06, "O205 1s": 0.1, "O115 1s": -0.25, "O262 1s": 0.22, "O220 1s": -0.36, "O229 1s": 0.09, "O264 1s": 0.14, "O106 1s": 0.18, "O101 1s": 0.08, "Al167 2p": -0.22, "O133 1s": -0.2, "O213 1s": -0.5, "Ga11 2p": 0.11, "Al186 2p": -0.11}}], "agreement_of_the_functionals_on_the_changes": {"margin": 0.1, "all methods": {"on_each_atom's_sign": {"agree": 3, "disagree": 0}, "on_each_pair's_order": {"agree": 3, "disagree": 0}}, "r²SCAN against HSE06": {"on_each_atom's_sign": {"agree": 3, "disagree": 0}, "on_each_pair's_order": {"agree": 3, "disagree": 0}, "mean_difference": -0.0133, "mean_absolute_difference_as_percent_of_the_mean_size": 2.1, "mean_absolute_difference_in_changes_between_atoms_as_percent_of_their_mean_size": 2.2}, "PBEsol against HSE06": {"on_each_atom's_sign": {"agree": 3, "disagree": 0}, "on_each_pair's_order": {"agree": 3, "disagree": 0}, "mean_difference": -0.06, "mean_absolute_difference_as_percent_of_the_mean_size": 10.5, "mean_absolute_difference_in_changes_between_atoms_as_percent_of_their_mean_size": 8.1}}, "median minutes for one hole on 32 CPUs, with each functional starting from the last one's orbitals": {"PBEsol": 7.3, "r²SCAN": 5.7, "HSE06": 59.7}, "run_times": ["single points of the ground state in VASP, in PBEsol, then r²SCAN, then HSE06, 2 runs (270 to 271 atoms): 4,026 to 6,063 s each on 32 vCPUs (AMD EPYC, Intel Xeon).", "single points with a core hole in VASP, in PBEsol, then r²SCAN, then HSE06, 19 runs (270 to 271 atoms): 2,811 to 8,145 s each on 32 vCPUs (AMD EPYC, Intel Xeon)."]}